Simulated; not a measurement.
{"formula": "MgSO3", "space_group": "P2_1/c", "property": "Bader charges", "method": {"name": "r²SCAN, with Bader's analysis of the density", "program": "our DFT code", "known_error": "In our tests on over 100 crystals, our DFT code's and VASP's mean charges of an element differed by 0.01 e in the median, and by about 0.3 e at most, in perchlorates, where our DFT code's match a calculation with all the electrons."}, "notes": ["A Bader charge is not an oxidation state: in a salt it's usually smaller, and in an alloy it also counts how the atoms share the space.", "Our own script averages the atoms' charges, and gives any maximum of the density on a bond between two like atoms of a non-metal or metalloid to those atoms.", "The remaining notes are on the crystal's structure and ground state.", "The gap in r²SCAN is typically 20 to 30% too narrow, by our tests."], "structure": {"cell": {"a": 4.294, "b": 8.72, "c": 6.426, "beta": 92.55}, "sites": [["Mg", "4e", 0.2281, 0.2251, 0.4652], ["S", "4e", 0.254, 0.5715, 0.2918], ["O", "4e", 0.0925, 0.1144, 0.1841], ["O", "4e", 0.2436, 0.1006, 0.7403], ["O", "4e", 0.3147, 0.652, 0.085]], "relaxed_in": "r²SCAN", "starting_structure": "a calculated one from the Materials Project"}, "values": {"mean_charges_e": {"Mg": 1.78, "S": 2.63, "O": -1.47}, "mean_basin_volumes_Å3": {"Mg": 5.1, "S": 10.4, "O": 14.9}}, "ground_state": {"method": "r²SCAN", "program": "our DFT code", "energy_above_hull_meV_per_atom": 106, "magnetic_order": "none"}, "notes_on_the_results": {"notes": ["The remaining notes are on the crystal's structure and ground state.", "Another structure of this formula, one from the Materials Project in space group R-3, lies 29 meV per atom below the crystal."]}, "run_times": {"this_property": ["Our DFT code, r²SCAN single point with Bader charges (20 atoms, 168 k-points): 10 s on 16 vCPUs (Intel Xeon)."]}}